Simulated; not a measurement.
{"formula": "Pd5Cu4Au", "space_group": "P4/mmm", "property": "orbital make-up of the electronic states", "method": {"name": "r²SCAN, with Löwdin's projections of the states", "program": "our DFT code", "known_error": "In our tests on 61 crystals, our DFT code and VASP agreed within 0.05 eV on a centre and 1 point on a share nine times in ten, but another choice of orbitals often changes a share by 10 to 60% of itself, and typically moves a centre by 0.1 eV, or by 0.3 for an early metal's d and 0.7 for a metal's p."}, "notes": ["Our DFT code projects the states on free atoms' orbitals, made orthogonal by Löwdin's method, and our own script averages over energy, so counts and shares are approximate.", "A shell's centre is the mean energy of the middle 80% of its filled states, over all its element's atoms, and its marks are the means around their 10% and 90% points. Its count includes its share of the bonds, so a formally empty shell has one too.", "Energies are from the Fermi level, and states are counted down to −12 eV. A shell may have gaps between its marks, so its centre is a mean and needn't be a level. Weight in a distant band can pull a mark far out, and the centre too.", "Densities of states are of both spins, and are converged to about 5%, except beside narrow peaks and in dips. Those at the Fermi level are averaged over about 0.1 eV, so beside a steep edge they take in its tail.", "The rest of the states lies in shells that aren't named, such as most elements' outer s, or in no orbital, as between the atoms. Most metals' empty p shells aren't projected on, so their neighbours' counts and shares take in part of that weight.", "These states are calculated without spin–orbit coupling, which would split Au 5d."], "structure": {"cell": {"a": 2.972, "c": 15.659}, "sites": [["Pd", "1a", 0, 0, 0], ["Pd", "2g", 0, 0, 0.1909], ["Pd", "2g", 0, 0, 0.3815], ["Cu", "2h", 0.5, 0.5, 0.0955], ["Cu", "2h", 0.5, 0.5, 0.2865], ["Au", "1d", 0.5, 0.5, 0.5]], "relaxed_in": "r²SCAN", "starting_structure": "a calculated one from the Alexandria database"}, "values": {"filled_shells": {"Pd 4d": {"electrons_per_atom": 9.5, "centre_eV": -2.29, "lower_mark_eV": -4.4, "upper_mark_eV": -0.4}, "Cu 3d": {"electrons_per_atom": 9.8, "centre_eV": -1.96, "lower_mark_eV": -3.7, "upper_mark_eV": -0.7}, "Au 5d": {"electrons_per_atom": 9.7, "centre_eV": -3.78, "lower_mark_eV": -5.4, "upper_mark_eV": -1.3}}, "states_at_the_fermi_level_per_eV_per_atom": 0.59, "mean_states_per_eV_per_atom_in_ranges_from_the_fermi_level": {"−1.5 to 0 eV": 2.52, "−0.3 to 0 eV": 1.62, "0 to 0.3 eV": 0.28, "0 to 1.5 eV": 0.23}, "shares_at_the_fermi_level_percent": {"Pd 4d": 48, "Cu 3d": 32, "Au 5d": 4, "the rest": 15}, "states_at_the_fermi_level_per_eV_per_atom_of_its_element": {"Pd 4d": 0.57, "Cu 3d": 0.48, "Au 5d": 0.25}}, "ground_state": {"method": "r²SCAN", "program": "our DFT code", "energy_above_hull_meV_per_atom": 5, "magnetic_order": "none"}, "notes_on_the_results": {"notes": ["Within 1.5 eV of the Fermi level the density of states, per eV and atom and averaged over about 0.1 eV, is highest (4.27) at −1.30 eV. It stays above half of that from −1.58 to −0.88 eV, which reaches beyond those 1.5 eV. Within 1.5 eV of the Fermi level it is lowest (0.20) at +1.05 eV."]}, "run_times": {"this_property": ["Our DFT code, r²SCAN single point with density of states (10 atoms, 432 k-points, 2,420-point k-mesh for the density of states): 22 s on 16 vCPUs (AMD EPYC)."]}}